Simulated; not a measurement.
{"formula": "Fe2P3Se", "space_group": "Pm", "property": "band gap", "method": {"name": "HSE06, without phonons or spin–orbit coupling", "program": "dft", "known_error": "In our tests HSE06 left no gap in two magnets that are measured to have one of about 1 eV or more."}, "notes": ["The calculation keeps the crystal's symmetry, so it could miss a gap that needs orbitals or charges to order, or atoms to pair.", "The remaining notes are on the crystal's structure and ground state.", "r²SCAN can give a metal moments that are too large, or that the real one lacks, and can choose the wrong order."], "structure": {"cell": {"a": 4.899, "b": 2.954, "c": 5.69, "beta": 90.32}, "sites": [["Fe", "1a", 0, 0, 0], ["Fe", "1b", 0.4873, 0.5, 0.5105], ["P", "1a", 0.1655, 0, 0.3773], ["P", "1a", 0.8159, 0, 0.6322], ["P", "1b", 0.2984, 0.5, 0.859], ["Se", "1b", 0.6645, 0.5, 0.1313]], "relaxed_in": "r²SCAN", "starting_structure": "a calculated one from the Open Quantum Materials Database"}, "values": {"band_gap_eV": 0.0}, "ground_state": {"method": "r²SCAN", "program": "dft", "energy_above_hull_meV_per_atom": 75, "band_gap_eV": 0.0, "magnetic_order": "ferrimagnetic"}, "notes_on_the_results": {"notes": ["Neither spin has a gap at the Fermi level in HSE06."]}, "run_times": {"this_property": ["HSE06 single point with band energies, 2 runs (6 atoms, 200 k-points, bands at 10 k-points, spin-polarised): 36 to 38 s each on 16 vCPUs (AMD EPYC).", "PBEsol+U single point, 6 runs (6 atoms, 45 k-points, spin-polarised): 4 to 13 s each on 4 vCPUs (AMD EPYC), summing to 39 s.", "PBEsol+U search for the lowest filling of the orbitals (6 atoms, 45 k-points, spin-polarised, light settings): 23 s on 4 vCPUs (AMD EPYC).", "Together these used 24 vCPU-minutes."]}}